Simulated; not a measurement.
{"formula": "RbTaF6", "space_group": "R-3", "property": "refractive index and optical absorption", "method": {"name": "r²SCAN by independent particles, moved to HSE06's gap, without excitons, local fields, phonons or spin–orbit coupling", "program": "dft", "known_error": "In our tests on 54 crystals with direct gaps over 1.2 eV, it missed the refractive index measured below the gap by 3% on average, while Abbe numbers were about a quarter too high, and absorption near the edge was often only half the measured."}, "notes": ["The onsets share the error of HSE06's gap. We have no test on such crystals, and in our tests on other compounds of early transition metals HSE06 was usually wider than the measured gap, mostly an edge of absorption, by 0.4 to 1.0 eV.", "Coordinates of k are in the reciprocal axes of the conventional cell.", "The remaining notes are on the crystal's structure and ground state.", "The gap of a halide in r²SCAN is typically 25 to 35% too narrow, by our tests.", "With spin–orbit coupling a gap in r²SCAN is usually too narrow, so it needn't be nearer the real one than the gap without."], "caution": "Some of these results are doubtful; see the notes after them.", "structure": {"cell": {"a": 7.618, "c": 7.742}, "sites": [["Rb", "3a", 0, 0, 0], ["Ta", "3b", 0, 0, 0.5], ["F", "18f", 0.0589, 0.225, 0.6455]], "relaxed_in": "r²SCAN", "starting_structure": "a calculated one, made by putting other elements into a structure from the Materials Project or the Crystallography Open Database and relaxing it with the learned potential PET-OMat"}, "values": {"refractive_index_at_long_wavelengths": 1.49, "electronic_permittivity": 2.22, "refractive_index_at_589_nm": 1.5, "refractive_index_at_589_nm_by_polarisation": {"across c": 1.5, "along c": 1.51}, "birefringence_at_long_wavelengths": 0.014, "birefringence_at_589_nm": 0.014, "abbe_number": 74, "onset_of_direct_absorption_at_1_per_μm_eV": 8.71, "onset_above_band_gap_eV": 0.07, "onset_of_direct_absorption_at_10_per_μm_eV": 8.78, "direct_absorption_at_589_nm_per_μm": 0, "efficiency_of_an_ideal_solar_cell_0.5_μm_thick_by_direct_absorption_percent": 0.0}, "ground_state": {"method": "r²SCAN", "program": "dft", "energy_above_hull_meV_per_atom": 0, "magnetic_order": "none"}, "notes_on_the_results": {"notes": ["Every transition is moved up by 1.52 eV, which makes the least direct gap 8.67 eV, as in HSE06. The band gap in HSE06 is 8.64 eV, and without phonons nothing is absorbed between the two.", "The transition across r²SCAN's least direct gap, at the zone-boundary point k = (0.5, 0.5, 0), is forbidden or nearly so: its Kane energy 2|p|²/m is under 0.01 eV. The first transition at that point whose mean Kane energy is 1 eV or more lies 0.39 eV higher.", "The polarisations' onsets lie close together: their spread, from where one reaches 1 per μm to where all do, is 0.02 eV.", "Up to 16 eV, the mean ε₂, smoothed by 0.1 eV, has peaks of 7.4 at 9.3 eV, 1.9 at 10.0 eV and 3.1 at 13.8 eV.", "Spin–orbit coupling, which is left out, narrows the least direct gap by 0.10 eV, and may move the onsets by as much."]}, "run_times": {"this_property": ["HSE06 single point with band energies (8 atoms, 54 k-points, bands at 4 k-points): 12 s on 16 vCPUs (Intel Xeon).", "r²SCAN single point with independent-particle optics (8 atoms, 128 k-points, 68 bands, k·p interpolation between the k-points): 30 s on 4 vCPUs (Intel Xeon).", "r²SCAN single point with independent-particle optics (8 atoms, 128 k-points, 1 k-point for the optics, 26 empty bands): 13 s on 4 vCPUs (Intel Xeon).", "Together these used 6.1 vCPU-minutes."]}}